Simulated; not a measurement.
{"formula": "FrNp3O9", "space_group": "P-1", "property": "relaxed structure and formation energy", "method": {"name": "r²SCAN+U (U = 1 eV on Np)", "program": "dft", "known_error": "On 18 oxides and halides of Np and Pu in our tests, each left out of the fit of its elements' energies, it missed measured formation enthalpies by 0.04 eV per atom on average, but, partly against estimated enthalpies, it put some halides 0.05 to 0.27 too low."}, "notes": ["DFT took every step of the relaxation. No distortion of lower symmetry was looked for, except any that an order of spins or orbitals brings, so the crystal may be unstable against one.", "The values with spin–orbit coupling rest on a further run, with no atom moved and the spins started along c. All the others leave it out.", "The hull is built from a list of measured and predicted phases of these elements, in the same method. Most of those were relaxed by a learned potential and then loosely by DFT, which in a few left the potential's cell as it was.", "The energies of the metals with a U, and of O₂, F₂ and Cl₂, each have a shift that is fitted to measured formation enthalpies.", "A label such as Np1 counts that element's sites, in the structure's order.", "The formation energy is relative to bcc Fr (a calculated form, as the solid has never been made), Np's fitted energy and O₂'s fitted energy.", "Nearly all the compounds of Fr from which the hull is built are copies of like elements' compounds, so a missing competing phase is likelier than usual.", "The moments on neptunium are the spins alone, without the orbital moment, which opposes the spin and is usually as large or larger. The real moments on neptunium, and their order, may be quite different, or they may vanish.", "Francium and neptunium have no stable isotopes, so this crystal is radioactive.", "Its gap is called direct or indirect in the zone of the magnetic cell, which is twice as large as the crystal's primitive cell and folds its bands.", "The formation energy isn't corrected for spin–orbit coupling.", "In our tests on NpO₂ and PuO₂, the gap in r²SCAN+U was 0.9 to 1.4 eV too narrow (against the measured gaps in McCleskey et al., J. Appl. Phys. 113, 013515, 2013).", "With spin–orbit coupling a gap in r²SCAN+U is usually too narrow, so it needn't be nearer the real one than the gap without.", "r²SCAN+U can choose the wrong magnetic order, or give one to a crystal that really has none.", "With a U, an order of the f orbitals can distort a crystal far more than it really does."], "caution": "Some of these results are doubtful; see the notes after them.", "structure": {"cell": {"a": 4.152, "b": 7.98, "c": 8.032, "alpha": 60.75, "beta": 89.83, "gamma": 89.68}, "sites": [["Fr", "1a", 0, 0, 0], ["Np", "1e", 0.5, 0.5, 0], ["Np", "1f", 0.5, 0, 0.5], ["Np", "1h", 0.5, 0.5, 0.5], ["O", "1b", 0, 0, 0.5], ["O", "1c", 0, 0.5, 0], ["O", "1g", 0, 0.5, 0.5], ["O", "2i", 0.4946, 0.212, 0.5891], ["O", "2i", 0.4987, 0.5943, 0.1774], ["O", "2i", 0.4997, 0.1956, 0.2279]], "relaxed_in": "r²SCAN+U (U = 1 eV on Np)", "before_relaxation": {"source": "a guess, made by putting other elements into another crystal's structure, with its cell estimated from like compounds, by learned potentials and a fit to DFT's volumes", "space_group": "P6/mmm", "cell": {"a": 8.007, "c": 4.135}, "sites": [["Fr", "1a", 0, 0, 0], ["Np", "3g", 0.5, 0, 0.5], ["O", "3f", 0.5, 0, 0], ["O", "6m", 0.2073, 0.4146, 0.5]]}}, "values": {"formation_energy_eV_per_atom": -2.914, "energy_above_hull_meV_per_atom": 0, "band_gap_eV": 1.34, "gap_is_direct": false, "least_direct_gap_eV": 1.37, "density_g_per_cm3": 7.71, "volume_Å3_per_atom": 17.86, "magnetic_order": "antiferromagnetic", "kind_of_order_is_decided_in_this_method": true, "net_moment_μB_per_formula_unit": 0.0, "band_gap_with_spin_orbit_eV": 0.87, "dimensions_of_bonding": 3, "is_polar": false, "nearest_neighbours_Å": {"Np–O": 1.91, "Fr–O": 3.5}, "neighbours": {"Fr": "12 O at 3.50 to 3.60 Å [6 more O at 3.99 to 4.05 Å]", "Np1 and Np2": "6 O at 1.91 to 2.22 Å [NpO₆ octahedron, uneven bonds, angles 87 to 93°]", "Np3": "6 O (2 at 2.05, 2 at 2.08 and 2 at 2.32 Å) [NpO₆ octahedron, uneven bonds, angles 85 to 95°]", "O1, O2 and O3": "2 Np at 2.08 Å (180° apart)", "O4": "2 Np at 2.05 and 2.13 Å (145° apart) and 2 Fr at 3.54 and 3.56 Å", "O5 and O6": "2 Np (1 at 1.91 to 1.97 and 1 at 2.22 to 2.32 Å) (143 to 151° apart) and 2 Fr at 3.50 to 3.60 Å"}, "shortest_distances_of_other_pairs_Å": {"Np–Np": 3.99}, "lowest_mixture_of_other_formulas": [{"formula": "FrNp2O6", "space_group": "C2/m", "share_of_atoms": 0.692, "formation_energy_eV_per_atom": -2.94, "structure_is_by_analogy": true}, {"formula": "NpO3", "space_group": "I4/mcm", "share_of_atoms": 0.308, "formation_energy_eV_per_atom": -2.846, "structure_is_by_analogy": true}], "energy_above_that_mixture_meV_per_atom": -3}, "notes_on_the_results": {"notes": ["The crystal's structure is within 0.1 Å of space group P2/m.", "The crystal's relaxation began in space group P6/mmm with 13 atoms in the primitive cell, and didn't keep that symmetry.", "Through its 6 O, each Np shares corners with 6 Np (Np–O–Np 143 to 180°). That count leaves out Fr.", "Another structure of this formula, one built by analogy with a form of CsNp₃O₉, in space group Cmmm, lies 22 meV per atom above the crystal.", "Occupations of the f shells' natural orbitals, out of 1 for each spin, with U = 1 eV on Np: Np2, majority 1.00, 0.43, 0.34, 0.30, 0.15, 0.14, 0.12 and minority 0.32, 0.23, 0.21, 0.14 × 2, 0.11, 0.00; Np1, majority 1.00, 0.50, 0.34, 0.25, 0.16, 0.15, 0.11 and minority 0.40, 0.23, 0.18, 0.14, 0.13, 0.10, 0.00; Np3, majority 0.99, 0.98, 0.35, 0.30, 0.13, 0.10, 0.08 and minority 0.22, 0.19, 0.11, 0.10, 0.07, 0.05, 0.00. These 5f orbitals are found without spin–orbit coupling, which would mix them, so the real states are combinations of them.", "The electrons with a U may settle in several states, and this is the lowest that a search found in this cell. The orbitals with a U have less symmetry than the starting structure, and the atoms were free to follow."]}, "run_times": {"relaxation_and_ground_state": ["r²SCAN+U single point, 12 runs (13 atoms): from 34 s (200 k-points, light settings) to 17 min (48 k-points, spin-polarised) on 4 vCPUs (Intel Xeon), summing to 44 min.", "r²SCAN+U single point, 39 runs: from 25 s (13 atoms, 96 k-points, spin-polarised, light settings) to 4.0 min (13 atoms, 96 k-points, light settings) on 16 vCPUs, summing to 52 min.", "r²SCAN+U search for the lowest filling of the orbitals, 3 runs (spin-polarised, light settings): from 71 s (26 atoms, 8 k-points) to 8.4 min (13 atoms, 16 k-points) on 4 vCPUs (Intel Xeon), summing to 17 min.", "r²SCAN+U relaxation, 14 runs (spin-polarised): from 66 s (13 atoms, 225 k-points, 4 steps) to 44 min (26 atoms, 48 k-points, 18 steps) on 16 vCPUs, summing to 2.4 h.", "r²SCAN+U relaxation, with its SCF unconverged (26 atoms, 48 k-points, spin-polarised): 3.4 min on 16 vCPUs (Intel Xeon).", "r²SCAN+U single point with band energies, 3 runs (26 atoms, spin-polarised): from 50 s (3×3×3 k-mesh, bands at 15 k-points) to 4.0 min (100 k-points, bands at 106 k-points) on 16 vCPUs (Intel Xeon), summing to 8.1 min.", "r²SCAN+U+SOC single point with band energies (26 atoms, 3×3×3 k-mesh, bands at 15 k-points): 7.9 min on 16 vCPUs (Intel Xeon).", "r²SCAN+U+SOC single point with band energies (26 atoms, 3×3×3 k-mesh, with a search for the band edges over many further k-points): 55 min on 32 vCPUs (Intel Xeon).", "Together these used 91 vCPU-hours."]}}